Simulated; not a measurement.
{"series": "Core levels of the products of the adsorption of HBr on Ge(100)", "what_changes": "how the surface is ended", "about": "These values are gathered from the members' own records, and the series may have further members that aren't given here. A pair of members is compared in the methods that have both. The methods disagree on it if two put it in opposite orders, each by more than any stated margin, and it's otherwise too close to tell if one is within that margin. Signs are counted likewise. A percentage is null where the mean size is within the margin. Agreement between methods doesn't show that they're right.", "quantities": [{"quantity": "Br 3d5/2 binding energy from the clean face's vacuum level, in eV", "methods_and_checks": ["Plane-wave PAW DFT in VASP 6.6.1, as the difference of total energies with and without a core hole, corrected on a surface for the hole's periodic images. Each functional takes the same structure, which r²SCAN+rVV10 in our DFT code relaxed, mostly from a learned potential's proposal. Each element's binding energies are tied to one measured line, so the functionals' agreement on their size shows little, and it's their changes between members that test them. The runs have a frozen core, and on our test molecules r²SCAN's 2p shifts of Al, Si, P and S were on average 6 to 7% larger than all-electron PySCF's, by up to 0.6 eV, and some metals' were off by as large a share or more. A small shift whose initial- and final-state parts nearly cancel can be off by a larger one. A member with unlike atoms of an element gives the sort that its note names. Unless the quantity names an element, that atom can be of another element from one member to the next, as the one that binds comes first. Outside metals each face has its own zero, its vacuum level, so a change of binding energy between faces includes that of their potentials, and spectra wouldn't show it as it stands. Members can differ in their site and coverage, and their own records have the known errors."], "members": [{"member": "bare Ge(100), with buckled dimers (p(2×2))", "note": "3d5/2 of Br, bonded to Ge of the surface; its sort is unchecked against measurements", "r²SCAN": 73.42, "HSE06": 73.38, "PBEsol": 73.42}, {"member": "Ge(100)-(2×1), with one OH and one H on each dimer, and every OH on the same side of the row", "note": "3d5/2 of Br (which has no bond to the surface); its sort is unchecked against measurements", "r²SCAN": 72.41, "HSE06": 72.39, "PBEsol": 72.51}], "agreement": {"margin": 0.1, "all methods": {"on_each_member's_sign": {"agree": 2, "disagree": 0}, "on_each_pair's_order": {"agree": 1, "disagree": 0}}, "HSE06 against r²SCAN": {"on_each_member's_sign": {"agree": 2, "disagree": 0}, "on_each_pair's_order": {"agree": 1, "disagree": 0}, "mean_difference": -0.03, "mean_absolute_difference_as_percent_of_the_mean_size": 0.0, "mean_absolute_difference_in_changes_between_members_as_percent_of_their_mean_size": 2.0}, "PBEsol against r²SCAN": {"on_each_member's_sign": {"agree": 2, "disagree": 0}, "on_each_pair's_order": {"agree": 1, "disagree": 0}, "mean_difference": 0.05, "mean_absolute_difference_as_percent_of_the_mean_size": 0.1, "mean_absolute_difference_in_changes_between_members_as_percent_of_their_mean_size": 9.9}}}, {"quantity": "shift from free HBr's Br bonded to H, in eV", "methods_and_checks": ["Plane-wave PAW DFT in VASP 6.6.1, as the difference of total energies with and without a core hole, corrected on a surface for the hole's periodic images. Each functional takes the same structure, which r²SCAN+rVV10 in our DFT code relaxed, mostly from a learned potential's proposal. Each element's binding energies are tied to one measured line, so the functionals' agreement on their size shows little, and it's their changes between members that test them. The runs have a frozen core, and on our test molecules r²SCAN's 2p shifts of Al, Si, P and S were on average 6 to 7% larger than all-electron PySCF's, by up to 0.6 eV, and some metals' were off by as large a share or more. A small shift whose initial- and final-state parts nearly cancel can be off by a larger one. A member with unlike atoms of an element gives the sort that its note names. Unless the quantity names an element, that atom can be of another element from one member to the next, as the one that binds comes first. Outside metals each face has its own zero, its vacuum level, so a change of binding energy between faces includes that of their potentials, and spectra wouldn't show it as it stands. Members can differ in their site and coverage, and their own records have the known errors."], "members": [{"member": "bare Ge(100), with buckled dimers (p(2×2))", "note": "3d5/2 of Br, bonded to Ge of the surface; counted from free HBr's Br bonded to H; its sort is unchecked against measurements", "r²SCAN": -3.94, "HSE06": -3.98, "PBEsol": -3.94}, {"member": "Ge(100)-(2×1), with one OH and one H on each dimer, and every OH on the same side of the row", "note": "3d5/2 of Br (which has no bond to the surface); counted from free HBr's Br bonded to H; its sort is unchecked against measurements", "r²SCAN": -4.95, "HSE06": -4.97, "PBEsol": -4.85}], "agreement": {"margin": 0.1, "all methods": {"on_each_member's_sign": {"agree": 2, "disagree": 0}, "on_each_pair's_order": {"agree": 1, "disagree": 0}}, "HSE06 against r²SCAN": {"on_each_member's_sign": {"agree": 2, "disagree": 0}, "on_each_pair's_order": {"agree": 1, "disagree": 0}, "mean_difference": -0.03, "mean_absolute_difference_as_percent_of_the_mean_size": 0.7, "mean_absolute_difference_in_changes_between_members_as_percent_of_their_mean_size": 2.0}, "PBEsol against r²SCAN": {"on_each_member's_sign": {"agree": 2, "disagree": 0}, "on_each_pair's_order": {"agree": 1, "disagree": 0}, "mean_difference": 0.05, "mean_absolute_difference_as_percent_of_the_mean_size": 1.1, "mean_absolute_difference_in_changes_between_members_as_percent_of_their_mean_size": 9.9}}}]}